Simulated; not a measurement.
{"material": "In₀.₉₃₇₅Ga₀.₀₆₂₅P/Cd₀.₉₃₇₅Mg₀.₀₆₂₅S₀.₉₃₇₅Te₀.₀₆₂₅ on InP(110)", "family": "junctions between semiconductors of different families", "design": {"substrate": "InP", "face": "110", "first": "In0.9375Ga0.0625P", "second": "Cd0.9375Mg0.0625S0.9375Te0.0625"}, "junction": "In₀.₉₃₇₅Ga₀.₀₆₂₅P/Cd₀.₉₃₇₅Mg₀.₀₆₂₅S₀.₉₃₇₅Te₀.₀₆₂₅ on InP(110)", "substrate": "InP", "face": "110", "method": "VASP. Each layer is strained to the substrate's lattice and relaxed in r²SCAN+rVV10. Its band edges are HSE06's, plus the shift that spin–orbit coupling gives the valence edge in r²SCAN. A superlattice of the two, relaxed in r²SCAN, lines them up. An alloy's conduction edge is the centre of its lowest unfolded valley. Its valence edge comes from the centre of its cell's three top levels, split again by the standard three-band formula, with its parents' calculated splitting under this strain and the cell's own strength of spin–orbit coupling.", "check_against_measurements": {"summary": "Against 14 measured junctions between families, the barrier for holes missed by 0.38 eV on average and by up to 0.75. Ten have germanium or its tin alloy as one side, six of them from one laboratory, and all ten steps came out too large in size. Only two join a III–V to a II–VI, and both came out about 0.2 eV too small. The other two, with silicon and copper chloride, came out 0.6 eV too small, and silicon-rich layers were left out of these rules after that was seen. Ten were measured on (001), where the offset depends on the interface's make-up, and all were calculated on (110). Barriers for electrons missed by 0.34 on average, their changes were no better than predicting none, and the gaps weren't scored.", "properties": {"barrier for holes": {"bar": "missed, with values 0.38 eV off on average against a bar of 0.34, though its error in a change is 0.17 where predicting no change has 0.49", "least_change_taken_as_resolved": "0.65 eV"}}, "failed": {"barrier for electrons": "an error in a change of 0.34 eV, against a bar of 0.17 and 0.33 for predicting no change"}}, "limits": "The atoms are at rest and the interfaces abrupt. Each layer is taken as coherent and uniform, whether or not it could be grown so. This method's gaps are mostly too small, by up to about 0.3 eV in cubic III–V compounds, 0.5 in cubic II–VI ones and 0.9 in ZnO, so it can close a narrow gap that is really open. Real interfaces between families mix and dope each other, which is left out. Against the centre of the top levels in cells of 256 atoms, in r²SCAN without spin–orbit coupling, an alloy's valence edge was mostly within 0.04 eV, but up to 0.12 too low in alloys of very unlike anions, whose highest, partly localised level lay up to 0.18 above it. The small cell also mixes the valleys, so the conduction edge can lie 0.3 eV above the cell's lowest level, and is then uncertain by about 0.1.", "definition": "A barrier is the step in energy that a carrier meets in passing from the first layer into the second, as the mean of the superlattice's two interfaces. For electrons it is the second layer's conduction edge less the first's, and for holes the first layer's valence edge less the second's.", "barriers_eV": {"HSE06": {"electrons": -0.116, "holes": 0.731}, "HSE06 with spin–orbit coupling": {"electrons": -0.116, "holes": 0.649}}, "alignment_as_calculated": "of type II, with electrons in the second layer and holes in the first, whose edges lie 1.23 eV apart, though its smaller barrier is near enough to zero for the method's error to change the type", "first_layer": {"material": "In0.9375Ga0.0625P", "cell": "one special quasirandom structure of 32 atoms", "unstrained_a_by_Vegards_law_A": 5.857, "mean_strain_in_plane_percent": 0.48, "strain_along_growth_axis_percent": -0.32, "mean_tensile_stress_in_plane_GPa": 0.7, "mean_bond_lengths_A": {"Ga–P": 2.406, "In–P": 2.551}, "band_gap_eV": {"HSE06": 1.367, "HSE06 with spin–orbit coupling": 1.351}, "HSE06_valleys_above_conduction_edge_eV": {"Γ": [0.0], "L": [0.75, 0.75, 0.82, 0.82], "X": [0.97, 0.97, 0.97], "Δ": [1.02, 1.02, 1.03]}, "splitting_of_top_two_valence_bands_from_its_parents_under_this_strain_eV": 0.038, "small_cells_own_highest_level_above_the_valence_edge_eV": 0.002, "structure_before_relaxing": {"cell_A": [[8.323, 0.0, 0.0], [0.0, 11.77, 0.0], [0.0, 0.0, 8.259]], "symbols": ["In", "P", "In", "P", "In", "P", "In", "P", "In", "P", "In", "P", "In", "P", "In", "P", "In", "P", "In", "P", "In", "P", "In", "P", "In", "P", "In", "P", "In", "P", "Ga", "P"], "positions_A": [[0.0, 0.0, 1.032], [0.0, 1.471, 3.097], [2.081, 2.942, 3.097], [2.081, 4.414, 1.032], [0.0, 0.0, 5.162], [0.0, 1.471, 7.227], [2.081, 2.942, 7.227], [2.081, 4.414, 5.162], [0.0, 5.885, 1.032], [0.0, 7.356, 3.097], [2.081, 8.828, 3.097], [2.081, 10.299, 1.032], [0.0, 5.885, 5.162], [0.0, 7.356, 7.227], [2.081, 8.828, 7.227], [2.081, 10.299, 5.162], [4.161, 0.0, 1.032], [4.161, 1.471, 3.097], [6.242, 2.942, 3.097], [6.242, 4.414, 1.032], [4.161, 0.0, 5.162], [4.161, 1.471, 7.227], [6.242, 2.942, 7.227], [6.242, 4.414, 5.162], [4.161, 5.885, 1.032], [4.161, 7.356, 3.097], [6.242, 8.828, 3.097], [6.242, 10.299, 1.032], [4.161, 5.885, 5.162], [4.161, 7.356, 7.227], [6.242, 8.828, 7.227], [6.242, 10.299, 5.162]]}, "structure_after_relaxing": {"cell_A": [[8.323, 0.0, 0.0], [0.0, 11.77, 0.0], [0.0, 0.0, 8.256]], "symbols": ["In", "P", "In", "P", "In", "P", "In", "P", "In", "P", "In", "P", "In", "P", "In", "P", "In", "P", "In", "P", "In", "P", "In", "P", "In", "P", "In", "P", "In", "P", "Ga", "P"], "positions_A": [[-0.02, -0.034, 1.013], [-0.01, 1.445, 3.096], [2.081, 2.939, 3.096], [2.081, 4.448, 1.022], [-0.02, -0.034, 5.179], [0.0, 1.475, 7.224], [2.081, 2.946, 7.224], [2.081, 4.448, 5.17], [-0.019, 5.911, 1.011], [0.0, 7.362, 3.096], [2.081, 8.823, 3.096], [2.081, 10.301, 1.032], [-0.019, 5.911, 5.181], [-0.103, 7.451, 7.224], [2.081, 8.822, 7.224], [2.081, 10.301, 5.16], [4.182, -0.034, 1.013], [4.171, 1.445, 3.096], [6.242, 2.931, 3.096], [6.242, 4.417, 1.032], [4.182, -0.034, 5.179], [4.161, 1.475, 7.224], [6.242, 2.938, 7.224], [6.242, 4.417, 5.16], [4.18, 5.911, 1.011], [4.161, 7.362, 3.096], [6.242, 8.823, 3.096], [6.242, 10.212, 0.932], [4.18, 5.911, 5.181], [4.264, 7.451, 7.224], [6.242, 8.827, 7.224], [6.242, 10.212, 5.261]]}}, "second_layer": {"material": "Cd0.9375Mg0.0625S0.9375Te0.0625", "cell": "one special quasirandom structure of 32 atoms", "unstrained_a_by_Vegards_law_A": 5.891, "mean_strain_in_plane_percent": -0.1, "strain_along_growth_axis_percent": 0.05, "mean_tensile_stress_in_plane_GPa": -0.1, "mean_bond_lengths_A": {"Cd–S": 2.543, "Cd–Te": 2.755, "Mg–S": 2.465}, "band_gap_eV": {"HSE06": 1.982, "HSE06 with spin–orbit coupling": 1.884}, "HSE06_valleys_above_conduction_edge_eV": {"Γ": [0.0], "L": [1.84, 1.84, 1.84, 1.84], "X": [2.2, 2.2, 2.19], "Δ": [2.31, 2.31, 2.3]}, "splitting_of_top_two_valence_bands_from_its_parents_under_this_strain_eV": 0.005, "small_cells_own_highest_level_above_the_valence_edge_eV": 0.042, "structure_before_relaxing": {"cell_A": [[8.323, 0.0, 0.0], [0.0, 11.77, 0.0], [0.0, 0.0, 8.336]], "symbols": ["Cd", "S", "Cd", "S", "Cd", "S", "Cd", "S", "Cd", "S", "Cd", "S", "Cd", "S", "Cd", "S", "Cd", "S", "Cd", "S", "Cd", "S", "Cd", "S", "Cd", "S", "Cd", "S", "Mg", "S", "Cd", "Te"], "positions_A": [[0.0, 0.0, 1.042], [0.0, 1.471, 3.126], [2.081, 2.942, 3.126], [2.081, 4.414, 1.042], [0.0, 0.0, 5.21], [0.0, 1.471, 7.294], [2.081, 2.942, 7.294], [2.081, 4.414, 5.21], [0.0, 5.885, 1.042], [0.0, 7.356, 3.126], [2.081, 8.828, 3.126], [2.081, 10.299, 1.042], [0.0, 5.885, 5.21], [0.0, 7.356, 7.294], [2.081, 8.828, 7.294], [2.081, 10.299, 5.21], [4.161, 0.0, 1.042], [4.161, 1.471, 3.126], [6.242, 2.942, 3.126], [6.242, 4.414, 1.042], [4.161, 0.0, 5.21], [4.161, 1.471, 7.294], [6.242, 2.942, 7.294], [6.242, 4.414, 5.21], [4.161, 5.885, 1.042], [4.161, 7.356, 3.126], [6.242, 8.828, 3.126], [6.242, 10.299, 1.042], [4.161, 5.885, 5.21], [4.161, 7.356, 7.294], [6.242, 8.828, 7.294], [6.242, 10.299, 5.21]]}, "structure_after_relaxing": {"cell_A": [[8.323, 0.0, 0.0], [0.0, 11.77, 0.0], [0.0, 0.0, 8.336]], "symbols": ["Cd", "S", "Cd", "S", "Cd", "S", "Cd", "S", "Cd", "S", "Cd", "S", "Cd", "S", "Cd", "S", "Cd", "S", "Cd", "S", "Cd", "S", "Cd", "S", "Cd", "S", "Cd", "S", "Mg", "S", "Cd", "Te"], "positions_A": [[0.006, -0.004, 1.042], [0.021, 1.533, 3.09], [2.086, 3.006, 3.127], [2.083, 4.418, 1.042], [0.149, 0.149, 5.21], [0.021, 1.533, 7.329], [2.086, 3.006, 7.292], [2.135, 4.47, 5.21], [0.01, 5.845, 1.042], [0.036, 7.306, 3.108], [2.097, 8.812, 3.127], [2.085, 10.281, 1.042], [-0.003, 5.87, 5.21], [0.036, 7.306, 7.312], [2.097, 8.812, 7.292], [2.083, 10.285, 5.21], [4.156, -0.003, 1.042], [4.141, 1.523, 3.088], [6.237, 2.967, 3.14], [6.24, 4.411, 1.042], [4.016, 0.148, 5.21], [4.141, 1.523, 7.332], [6.237, 2.967, 7.279], [6.186, 4.462, 5.21], [4.15, 5.859, 1.042], [4.125, 7.252, 3.168], [6.225, 8.669, 2.989], [6.237, 10.292, 1.042], [4.161, 5.865, 5.209], [4.125, 7.251, 7.251], [6.225, 8.669, 7.431], [6.244, 10.3, 5.21]]}}, "superlattice_before_relaxing": {"cell_A": [[8.323, 0.0, 0.0], [0.0, 11.77, 0.0], [0.0, 0.0, 33.184]], "symbols": ["In", "P", "In", "P", "In", "P", "In", "P", "In", "P", "In", "P", "In", "P", "In", "P", "In", "P", "In", "P", "In", "P", "In", "P", "In", "P", "In", "P", "In", "P", "Ga", "P", "In", "P", "In", "P", "In", "P", "In", "P", "In", "P", "In", "P", "In", "P", "In", "P", "In", "P", "In", "P", "In", "P", "In", "P", "In", "P", "In", "P", "In", "P", "Ga", "P", "Cd", "S", "Cd", "S", "Cd", "S", "Cd", "S", "Cd", "S", "Cd", "S", "Cd", "S", "Cd", "S", "Cd", "S", "Cd", "S", "Cd", "S", "Cd", "S", "Cd", "S", "Cd", "S", "Mg", "S", "Cd", "Te", "Cd", "S", "Cd", "S", "Cd", "S", "Cd", "S", "Cd", "S", "Cd", "S", "Cd", "S", "Cd", "S", "Cd", "S", "Cd", "S", "Cd", "S", "Cd", "S", "Cd", "S", "Cd", "S", "Mg", "S", "Cd", "Te"], "positions_A": [[8.302, 11.736, 1.013], [8.313, 1.445, 3.096], [2.081, 2.939, 3.096], [2.081, 4.448, 1.022], [8.302, 11.736, 5.179], [0.0, 1.475, 7.224], [2.081, 2.946, 7.224], [2.081, 4.448, 5.17], [8.304, 5.911, 1.011], [0.0, 7.362, 3.096], [2.081, 8.823, 3.096], [2.081, 10.301, 1.032], [8.304, 5.911, 5.181], [8.22, 7.451, 7.224], [2.081, 8.822, 7.224], [2.081, 10.301, 5.16], [4.182, 11.736, 1.013], [4.171, 1.445, 3.096], [6.242, 2.931, 3.096], [6.242, 4.417, 1.032], [4.182, 11.736, 5.179], [4.161, 1.475, 7.224], [6.242, 2.938, 7.224], [6.242, 4.417, 5.16], [4.18, 5.911, 1.011], [4.161, 7.362, 3.096], [6.242, 8.823, 3.096], [6.242, 10.212, 0.932], [4.18, 5.911, 5.181], [4.264, 7.451, 7.224], [6.242, 8.827, 7.224], [6.242, 10.212, 5.261], [8.302, 11.736, 9.269], [8.313, 1.445, 11.352], [2.081, 2.939, 11.352], [2.081, 4.448, 9.278], [8.302, 11.736, 13.435], [0.0, 1.475, 15.48], [2.081, 2.946, 15.48], [2.081, 4.448, 13.427], [8.304, 5.911, 9.267], [0.0, 7.362, 11.352], [2.081, 8.823, 11.352], [2.081, 10.301, 9.288], [8.304, 5.911, 13.437], [8.22, 7.451, 15.48], [2.081, 8.822, 15.48], [2.081, 10.301, 13.416], [4.182, 11.736, 9.269], [4.171, 1.445, 11.352], [6.242, 2.931, 11.352], [6.242, 4.417, 9.289], [4.182, 11.736, 13.435], [4.161, 1.475, 15.48], [6.242, 2.938, 15.48], [6.242, 4.417, 13.416], [4.18, 5.911, 9.267], [4.161, 7.362, 11.352], [6.242, 8.823, 11.352], [6.242, 10.212, 9.188], [4.18, 5.911, 13.437], [4.264, 7.451, 15.48], [6.242, 8.827, 15.48], [6.242, 10.212, 13.517], [0.006, 11.766, 17.554], [0.021, 1.533, 19.603], [2.086, 3.006, 19.639], [2.083, 4.418, 17.554], [0.149, 0.149, 21.722], [0.021, 1.533, 23.841], [2.086, 3.006, 23.805], [2.135, 4.47, 21.722], [0.01, 5.845, 17.555], [0.036, 7.306, 19.621], [2.097, 8.812, 19.64], [2.085, 10.281, 17.554], [8.319, 5.87, 21.722], [0.036, 7.306, 23.824], [2.097, 8.812, 23.805], [2.083, 10.285, 21.722], [4.156, 11.767, 17.554], [4.141, 1.523, 19.6], [6.237, 2.967, 19.653], [6.24, 4.411, 17.554], [4.016, 0.148, 21.722], [4.141, 1.523, 23.844], [6.237, 2.967, 23.792], [6.186, 4.462, 21.722], [4.15, 5.859, 17.554], [4.125, 7.252, 19.68], [6.225, 8.669, 19.501], [6.237, 10.292, 17.554], [4.161, 5.865, 21.721], [4.125, 7.251, 23.764], [6.225, 8.669, 23.943], [6.244, 10.3, 21.722], [0.006, 11.766, 25.89], [0.021, 1.533, 27.938], [2.086, 3.006, 27.975], [2.083, 4.418, 25.89], [0.149, 0.149, 30.058], [0.021, 1.533, 32.177], [2.086, 3.006, 32.14], [2.135, 4.47, 30.058], [0.01, 5.845, 25.89], [0.036, 7.306, 27.956], [2.097, 8.812, 27.975], [2.085, 10.281, 25.89], [8.319, 5.87, 30.058], [0.036, 7.306, 32.16], [2.097, 8.812, 32.14], [2.083, 10.285, 30.058], [4.156, 11.767, 25.89], [4.141, 1.523, 27.936], [6.237, 2.967, 27.988], [6.24, 4.411, 25.89], [4.016, 0.148, 30.058], [4.141, 1.523, 32.18], [6.237, 2.967, 32.127], [6.186, 4.462, 30.058], [4.15, 5.859, 25.89], [4.125, 7.252, 28.016], [6.225, 8.669, 27.837], [6.237, 10.292, 25.89], [4.161, 5.865, 30.057], [4.125, 7.251, 32.099], [6.225, 8.669, 32.279], [6.244, 10.3, 30.058]]}, "superlattice_after_relaxing": {"cell_A": [[8.323, 0.0, 0.0], [0.0, 11.77, 0.0], [0.0, 0.0, 33.184]], "symbols": ["In", "P", "In", "P", "In", "P", "In", "P", "In", "P", "In", "P", "In", "P", "In", "P", "In", "P", "In", "P", "In", "P", "In", "P", "In", "P", "In", "P", "In", "P", "Ga", "P", "In", "P", "In", "P", "In", "P", "In", "P", "In", "P", "In", "P", "In", "P", "In", "P", "In", "P", "In", "P", "In", "P", "In", "P", "In", "P", "In", "P", "In", "P", "Ga", "P", "Cd", "S", "Cd", "S", "Cd", "S", "Cd", "S", "Cd", "S", "Cd", "S", "Cd", "S", "Cd", "S", "Cd", "S", "Cd", "S", "Cd", "S", "Cd", "S", "Cd", "S", "Cd", "S", "Mg", "S", "Cd", "Te", "Cd", "S", "Cd", "S", "Cd", "S", "Cd", "S", "Cd", "S", "Cd", "S", "Cd", "S", "Cd", "S", "Cd", "S", "Cd", "S", "Cd", "S", "Cd", "S", "Cd", "S", "Cd", "S", "Mg", "S", "Cd", "Te"], "positions_A": [[8.329, 11.791, 1.064], [8.316, 1.543, 3.111], [2.079, 3.023, 3.166], [2.079, 4.456, 1.077], [8.304, 11.828, 5.194], [0.001, 1.573, 7.237], [2.08, 3.045, 7.253], [2.08, 4.558, 5.211], [8.328, 5.881, 1.121], [-0.004, 7.472, 3.096], [2.08, 8.936, 3.075], [2.082, 10.352, 0.968], [8.301, 6.017, 5.189], [8.219, 7.547, 7.24], [2.08, 8.918, 7.24], [2.081, 10.387, 5.166], [4.153, 11.793, 1.08], [4.167, 1.548, 3.12], [6.242, 3.031, 3.097], [6.243, 4.463, 1.008], [4.179, 11.828, 5.198], [4.159, 1.574, 7.239], [6.241, 3.038, 7.237], [6.242, 4.516, 5.167], [4.155, 5.879, 1.101], [4.165, 7.47, 3.08], [6.242, 8.945, 3.184], [6.239, 10.359, 1.082], [4.181, 6.018, 5.179], [4.264, 7.545, 7.235], [6.241, 8.92, 7.271], [6.241, 10.313, 5.335], [8.302, 11.834, 9.286], [8.312, 1.542, 11.368], [2.08, 3.034, 11.373], [2.08, 4.543, 9.304], [8.301, 11.842, 13.458], [-0.003, 1.517, 15.538], [2.08, 2.942, 15.426], [2.08, 4.538, 13.452], [8.304, 6.003, 9.277], [0.002, 7.453, 11.36], [2.081, 8.92, 11.381], [2.08, 10.395, 9.309], [8.306, 6.006, 13.447], [8.215, 7.524, 15.485], [2.081, 8.849, 15.454], [2.081, 10.405, 13.451], [4.18, 11.834, 9.286], [4.17, 1.543, 11.366], [6.241, 3.029, 11.378], [6.241, 4.511, 9.308], [4.182, 11.843, 13.454], [4.164, 1.52, 15.53], [6.243, 2.95, 15.456], [6.242, 4.51, 13.454], [4.178, 6.004, 9.278], [4.158, 7.45, 11.365], [6.241, 8.91, 11.364], [6.241, 10.311, 9.219], [4.177, 6.004, 13.457], [4.268, 7.521, 15.501], [6.241, 8.857, 15.384], [6.241, 10.318, 13.505], [-0.012, 11.717, 17.521], [0.03, 1.454, 19.605], [2.09, 2.949, 19.572], [2.083, 4.42, 17.486], [0.147, 0.058, 21.716], [0.019, 1.435, 23.835], [2.088, 2.908, 23.775], [2.141, 4.37, 21.689], [-0.021, 5.903, 17.421], [0.039, 7.19, 19.617], [2.1, 8.685, 19.67], [2.083, 10.21, 17.612], [8.319, 5.764, 21.718], [0.032, 7.214, 23.81], [2.097, 8.715, 23.79], [2.084, 10.197, 21.719], [4.176, 11.714, 17.503], [4.134, 1.435, 19.592], [6.236, 2.868, 19.654], [6.241, 4.36, 17.567], [4.024, 0.054, 21.711], [4.143, 1.42, 23.835], [6.236, 2.868, 23.777], [6.181, 4.367, 21.715], [4.185, 5.915, 17.456], [4.13, 7.141, 19.697], [6.228, 8.538, 19.376], [6.242, 10.132, 17.368], [4.162, 5.77, 21.725], [4.129, 7.161, 23.751], [6.226, 8.596, 23.856], [6.247, 10.196, 21.598], [0.001, 11.665, 25.881], [0.021, 1.433, 27.93], [2.088, 2.911, 27.957], [2.084, 4.32, 25.866], [0.141, 0.033, 30.038], [0.022, 1.473, 32.144], [2.086, 3.013, 32.209], [2.141, 4.374, 30.041], [0.008, 5.751, 25.877], [0.033, 7.205, 27.95], [2.094, 8.709, 27.944], [2.084, 10.186, 25.87], [8.317, 5.763, 30.051], [0.029, 7.234, 32.158], [2.099, 8.795, 32.162], [2.083, 10.184, 30.013], [4.16, 11.664, 25.882], [4.141, 1.418, 27.93], [6.236, 2.864, 27.964], [6.24, 4.315, 25.871], [4.028, 0.03, 30.045], [4.139, 1.459, 32.156], [6.236, 2.965, 32.158], [6.178, 4.371, 30.018], [4.153, 5.766, 25.877], [4.126, 7.156, 28.005], [6.226, 8.576, 27.809], [6.238, 10.183, 25.843], [4.161, 5.776, 30.041], [4.131, 7.181, 32.091], [6.222, 8.662, 32.392], [6.246, 10.171, 30.061]]}, "run_times": ["r²SCAN+rVV10 relaxation of a strained layer in VASP, 2 runs (32 atoms): 1,581 to 1,875 s each on 16 vCPUs (AMD EPYC).", "r²SCAN and HSE06 levels of a strained layer in VASP, 2 runs (32 atoms): 1,433 to 1,643 s each on 16 vCPUs (Intel Xeon).", "r²SCAN levels of a strained layer, without and with spin–orbit coupling, in VASP, 2 runs (32 atoms): 524 to 712 s each on 16 vCPUs (AMD EPYC, Intel Xeon).", "r²SCAN relaxation of the superlattice in VASP (128 atoms): 3,608 s on 60 vCPUs (AMD EPYC)."]}